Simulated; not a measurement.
{"material": "amorphous Fe₅₀B₂₅Ni₂₅", "nominal_atomic_percent": {"B": 25.0, "Fe": 50.0, "Ni": 25.0}, "how_its_cells_were_made": "The learned potential PET-OMat-S 1.0 cooled 4 melts of about 96 atoms (starting temperature 2400 to 2800 K) at 65 to 78 K/ps, with its pressure corrected to DFT's, to 45% of their starting temperature, and then to 300 K in a few ps. VASP, in r²SCAN at one k-point, with collinear spin from a ferromagnetic start, then relaxed each glass's atoms and volume at 0 K. So fast a quench leaves more disorder than a real glass has, and the composition may really crystallise or unmix.", "cell": "Number 3 of 4. One cell's values scatter about the glass's.", "atoms_in_the_cell": {"B": 24, "Fe": 48, "Ni": 24}, "structure": {"method": "A learned potential's quench, relaxed in r²SCAN by VASP.", "cubic_cell_side_angstrom": 9.84, "positions_angstrom": {"B": [[8.15, 4.01, 0.39], [0.81, 9.42, 7.65], [1.02, 2.58, 5.5], [6.95, 6.54, 7.44], [0.38, 6.89, 4.71], [5.18, 2.13, 4.5], [3.72, 3.78, 7.3], [9.63, 5.05, 0.14], [4.71, 9.62, 6.47], [7.62, 0.25, 9.53], [9.75, 8.55, 1.67], [5.48, 7.12, 1.26], [2.73, 4.01, 2.63], [7.45, 2.21, 6.69], [7.96, 9.16, 5.55], [1.0, 4.55, 2.78], [0.85, 1.94, 9.58], [4.6, 1.0, 9.46], [7.86, 0.03, 3.9], [6.48, 8.28, 2.38], [4.09, 6.4, 4.13], [2.33, 0.4, 3.14], [5.76, 2.61, 2.86], [2.18, 6.75, 0.68]], "Fe": [[2.26, 8.2, 4.17], [1.99, 8.02, 8.77], [0.88, 6.77, 2.65], [1.65, 4.89, 0.92], [8.53, 7.62, 3.36], [4.59, 3.87, 1.57], [3.82, 0.45, 1.48], [0.24, 8.78, 5.72], [0.77, 0.92, 1.57], [7.52, 4.65, 6.54], [5.87, 6.22, 5.62], [7.17, 2.92, 4.61], [4.68, 3.06, 9.09], [8.85, 5.45, 2.04], [9.84, 3.29, 1.49], [3.74, 2.13, 3.05], [9.8, 9.54, 9.53], [3.88, 6.94, 7.64], [2.3, 3.4, 8.83], [6.26, 1.91, 0.85], [1.36, 2.45, 3.42], [5.87, 9.22, 0.52], [6.41, 0.76, 5.61], [7.74, 8.23, 8.81], [5.5, 3.09, 6.43], [9.73, 3.58, 8.65], [7.13, 3.27, 8.53], [3.83, 7.88, 0.42], [2.01, 8.69, 1.61], [3.78, 1.55, 7.34], [5.95, 0.53, 3.0], [2.06, 5.33, 4.35], [8.52, 0.31, 7.41], [0.1, 7.08, 0.31], [8.03, 9.65, 1.7], [6.22, 5.04, 0.4], [6.04, 6.18, 2.97], [8.62, 1.86, 0.14], [9.04, 1.23, 5.2], [6.25, 1.0, 8.13], [4.87, 4.3, 3.95], [6.32, 8.44, 6.9], [9.53, 3.9, 4.21], [8.54, 1.81, 2.87], [0.24, 9.53, 3.45], [1.84, 6.86, 6.31], [2.45, 0.57, 9.25], [4.05, 0.3, 4.58]], "Ni": [[8.16, 7.18, 5.82], [5.42, 5.04, 7.83], [4.42, 9.17, 8.36], [4.21, 7.86, 5.48], [9.66, 7.59, 7.74], [2.45, 2.54, 1.09], [5.74, 7.07, 9.07], [8.13, 5.7, 8.84], [3.72, 5.48, 9.57], [3.46, 6.02, 2.26], [3.78, 5.24, 5.97], [9.2, 3.12, 6.53], [1.09, 1.58, 7.39], [7.51, 7.18, 1.08], [7.2, 3.85, 2.31], [2.62, 9.23, 6.72], [1.74, 0.79, 5.08], [4.46, 8.2, 2.87], [1.21, 5.69, 8.45], [1.72, 4.07, 6.66], [7.74, 5.36, 4.28], [3.21, 2.84, 5.3], [9.77, 5.49, 6.15], [6.45, 8.37, 4.4]]}}, "density": {"method": "The volume that VASP's r²SCAN gave after the learned potential's quench.", "known_error": "Against 31 measured amorphous metals it was 3% high on average, and its root-mean-square error in a change was 9%.", "g_per_cm3": 7.58}}